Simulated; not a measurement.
{"film": "amorphous In–Ga–Zn oxide (In:Ga:Zn = 3:1:1)", "defect": "one F in place of an O", "series": "F atoms in place of O in amorphous In–Ga–Zn oxide (In:Ga:Zn = 3:1:1), from site to site", "method": "Plane-wave PAW DFT in our DFT code, at the one k-point (¼, ¼, ¼) and at the film's own fixed lattice. r²SCAN found the structures, with the middle of a smooth cutoff at 330 eV in the searches and then at 540 eV. HSE06, DD-PBE0 and HISS are single points at those structures, at 510 eV. DD-PBE0 has 1/ε∞ = 0.26 of exact exchange, by the film's calculated ε∞, and HISS is a double range-separated hybrid. An even number of electrons was relaxed without spin, and then tested for a lower magnetic state in r²SCAN, but not in the hybrids. \"HSE06, relaxed\" is no single point, but has each structure converged again in HSE06. At each charge DFT relaxed starting structures about the site. Where a first round of those gave a form of the wanted sort, with an even number of electrons, a learned potential proposed more. The lowest form of that sort was taken, which needn't be the lowest in the cell. Where hops were searched, it then settled, step by step, into any lower minimum that it reaches with its charge kept, either over less than 0.2 eV or, if that minimum is no hop away, by a way no higher than its lowest hop. The film wasn't annealed about it. At +1 it's the ion F⁻ at the chosen O's site, or within 2.5 Å of it. At −1, r²SCAN searched for a form that traps two further electrons on metals, of which one lies within 4.2 Å of that site or of the ion. Where there is none, or the level (+1/−1) lies over the conduction edge, it's a shallow donor as far as this search shows, and any such trap is at most metastable. Its starts had the ion at or beside its site, so that form and level are for an ion that has had no time to diffuse away. Parting into a neutral vacancy and a distant ion is often lower, and is estimated apart, where both were calculated. That adds the vacancy's formation energy to that of the added ion that is its cell's lowest in r²SCAN, with no interaction or barrier. Charge 0 wasn't searched, since all three traps of one electron that we tested gave it to the band in a larger cell. A formation energy has the Fermi level at the same method's conduction edge, counts F from ½F₂ and O from ½O₂ at rest, and has Kumagai and Oba's correction for a charge's images. A level (q/q′) is the Fermi level at which those charges' lowest forms tie. Unless they say otherwise, levels are counted from the same method's conduction edge in the perfect cell, with its atoms at rest, so a positive one is in the band. The valence edge is that cell's highest filled level, and a level under it means that the holes would rather be in the band. Two charges' forms may lie at different places, and what is calculated from both then includes the energy of that move. The edges are from a 2×2×2 mesh through Γ. Electrons that spread over more than a quarter of the atoms are the band's, and give no value. Atoms' charges and spins, lengths and harmonic wavenumbers are r²SCAN's, the last with all but the defect's own atoms held. A free energy adds the ideal gases, those atoms' modes and an O₂'s spin states, less the chosen O's three modes for each O of the film that those atoms include or replace, and no other change in the film's vibrations or edges. To see whether the glass itself had relaxed, each of r²SCAN's forms was undone and relaxed, which can miss a gain. A form one hop away wasn't, and may include one. It's the end of a hop that was recorded, and others may end lower. In, Ga and Zn count as bonded to O, F or N within 2.65, 2.35 and 2.5 Å, and to Cl within 0.35 more. Two anions are bonded within 2.1 Å, or 2.3 with Cl. A metal's count of O leaves out an added O₂. Its bond to O is broken or made if it passes that length by 0.15 Å on both sides. Coordinates are in Å from the middle of the defect's anions, or from the O that has most of a lone hole, as are a form's distances to the chosen site and to other forms. The film's change leaves out any atom that is added or taken out, with its bonds.", "film's_making": "The film is modelled by 8 cubic, periodic and stoichiometric cells of 168 atoms, with no surface and no hydrogen of their own. A learned potential cooled each from a melt, at 10 K/ps from 1,900 to 700 K, at no pressure. r²SCAN relaxed the cells to zero pressure, though a cube keeps a shear stress of about 1 GPa, and aged them: it put a vacancy (neutral, and +2) or a proton at each O, or a hydride beside each metal atom, relaxed, undid that and relaxed again, and kept any form that was over 0.04 eV lower with no O–O or metal–metal bond. A wider search can still find lower ones. A sputtered or ALD film isn't made so, and its structure may differ.", "known_errors": "At 30 sites of ten such defects in three compositions, r²SCAN's search was repeated with up to twice the starts and other random shakes. Of their 55 forms, 51 kept their energy within 0.05 eV. The other four differed by 0.3 to 0.5 eV (20 to 35% of r²SCAN's mean gap), two each way, so a search can miss a lower form. The two that fell were among the five traps beside F or Cl, so the level (+1/−1) may well be too high, there by 0.15 eV. In cells four times as large, relaxed again in r²SCAN at the lower cutoff and with no new search, 55 formation energies moved by 0.13 eV, and 39 levels by 0.12 (root mean squares; both about 9% of that gap). Those of charged added O, of two holes and of two trapped electrons moved by up to 0.5. At the same structures, 16 r²SCAN levels differed in VASP by 0.04 eV, and 47 formation energies by 0.08 (root mean squares; 3 and 6% of that gap). From each method's conduction edge, 27 two-electron levels of added O, and of N, F or Cl in an O's place, lay on average 0.60 eV higher in r²SCAN than in the RPA with G₀W₀'s edge, and 0.42 higher in HSE06 (20 and 14% of G₀W₀'s gap). DD-PBE0's and HISS's differed from the RPA's by 2 and 4% of it (root mean squares).", "lab_check": "No energy or level of this defect in an amorphous film was compared with a measurement, so those and their trends with composition are unchecked. In crystals, the enthalpies of making ZnF₂ and GaF₃ from their metals' oxides and F₂, with O₂ given off, were compared with measured ones, at 298 K and with r²SCAN's harmonic modes. HSE06's were 2.5% off (0.05 eV for each F; a root mean square), within our bar of 0.2 eV, r²SCAN's and DD-PBE0's 3%, and HISS's 6%. In crystalline In₂O₃ and ZnO, r²SCAN's search found no form that traps further electrons. That agrees with measured films of In₂O₃ and (Mg,Zn)O, in which F is a shallow donor, though most of their F gives no carrier. HSE06's gap of amorphous InGaZnO₄ is 21% under measured ones, and DD-PBE0's and HISS's are 8 to 9% over.", "cell": {"atoms": "In42 Ga14 Zn14 O98", "side_Å": 12.91, "film's_density_g/cm³": 6.27}, "site": "cell 7, site 113 (In2Ga), an O that was chosen at random, apart from its cell's others", "that_O_in_the_perfect_film": {"its_metals_(and_how_many_O_each_has)": "Ga at 1.83 Å (4 O), In at 2.07 Å (5 O), In at 2.20 Å (6 O)", "Bader_charge_e": -1.27, "electron's_potential_energy_over_the_mean_at_O_eV": 0.08, "atoms_within_3.5_Å_of_it_xyz": "O 0.00 0.00 0.00; Ga 0.99 -0.23 -1.52; In -1.06 1.73 -0.41; In 0.40 -0.73 2.04; O -0.39 1.31 2.34; O 0.47 1.57 -2.19; O 1.25 -2.57 -0.46; O 2.77 -0.08 -1.12; O -1.85 -2.16 -1.03; O 2.30 0.50 2.01; O -0.82 -2.47 1.75; O 0.49 -1.48 -2.85; O 0.19 3.34 0.27; In 1.35 2.41 1.93; O -2.92 1.70 0.40"}, "cell's_gap_eV": {"r²SCAN": 1.14, "HSE06": 2.19, "DD-PBE0": 2.97, "HISS": 3.07, "HSE06, relaxed": 2.24}, "calculated_static_permittivity_in_the_correction": 13.9, "charges": [{"charge": "+1", "starting_structures": "23, of which 1 went to another place or bonding", "it_is": "a fluoride ion", "its_anions": [{"atom": "F", "its_metals_(and_how_many_O_each_has)": "Ga at 1.90 Å (4 O), In at 2.18 Å (4 O), In at 2.53 Å (5 O)", "Bader_charge_e": -0.78}], "from_the_chosen_site_Å": 0.1, "film's_change": {"furthest_move": "In by 0.30 Å", "bonds_made": "1 Ga–O"}, "atoms_within_3.5_Å_xyz": "F 0.00 0.00 0.00; Ga 1.09 -0.40 -1.50; In -1.02 1.84 -0.58; In 0.52 -0.78 2.35; O 0.51 1.50 -2.10; O -0.28 1.25 2.37; O 1.30 -2.32 -0.53; O -1.78 -2.09 -1.03; O -0.74 -2.34 1.75; O 2.82 -0.04 -1.08; O 2.36 0.45 1.99; O 0.47 -1.47 -2.90; O -2.80 1.74 0.39; O 0.27 3.30 0.27; In 1.43 2.38 1.96", "its_own_atoms'_wavenumbers_cm⁻¹": [423, 347, 167], "formation_energy_eV": {"r²SCAN": -1.27, "HSE06": -1.12, "DD-PBE0": -0.79, "HISS": -0.78, "HSE06, relaxed": -1.08}, "of_which_the_images'_correction_in_r²SCAN_eV": 0.11, "to_add_for_a_free_energy_eV": {"against": "1 bar of F₂ and 0.2 bar of O₂", "250 °C": -0.08, "400 °C": -0.11}}, {"charge": "−1", "starting_structures": "48, of which 27 shared their charge with a band, or had no bond to hold it", "it_is": "a fluoride ion, with two electrons trapped near it", "its_anions": [{"atom": "F", "its_metals_(and_how_many_O_each_has)": "Ga at 1.86 Å (3 O), In at 2.13 Å (4 O)", "Bader_charge_e": -0.78}], "trapped_electrons": {"of_the_highest_filled_level": "In with 3 O has 24% (and gains 0.84 e), Zn with 3 O has 16% (and gains 0.33 e)", "closest_of_those_metals": "In–Zn at 2.58 Å, against 3.23 in the perfect film"}, "from_the_chosen_site_Å": 0.26, "film's_change": {"furthest_move": "O by 3.65 Å", "move_over_0.5_Å": "11 O, 4 In, 2 Zn and 1 Ga", "bonds_broken": "9 In–O, 1 Ga–O and 4 Zn–O", "bonds_made": "7 In–O and 3 Zn–O"}, "atoms_within_3.5_Å_xyz": "F 0.00 0.00 0.00; Ga 0.88 -0.18 -1.63; In -1.39 1.45 0.68; O 0.42 1.49 -2.25; O 2.60 -0.22 -1.03; O -1.85 -2.08 -0.81; O 1.03 -2.70 -0.35; O -0.52 1.38 2.59; O -2.99 0.17 0.54; O 0.19 3.03 0.46; O 2.22 0.34 2.22; O 0.28 -1.54 -2.76; Zn -2.36 -1.27 1.73; In -0.04 -1.67 2.77; In 1.35 2.21 2.15", "its_own_atoms'_wavenumbers_cm⁻¹": [493, 286, 158], "trapped_electrons'_Kohn–Sham_level_from_the_conduction_edge_eV": {"r²SCAN": -0.65, "HSE06": -1.31, "DD-PBE0": -2.05, "HISS": -1.92, "HSE06, relaxed": -1.37}, "formation_energy_eV": {"r²SCAN": 1.7, "HSE06": 1.42, "DD-PBE0": 1.08, "HISS": 1.06, "HSE06, relaxed": 1.37}, "of_which_the_images'_correction_in_r²SCAN_eV": 0.08, "to_add_for_a_free_energy_eV": {"against": "1 bar of F₂ and 0.2 bar of O₂"}}], "between_the_charges'_forms_in_r²SCAN_Å": {"+1 and −1": 0.3}, "levels_from_the_conduction_edge_eV": {"(+1/−1)": {"r²SCAN": 1.48, "HSE06": 1.27, "DD-PBE0": 0.93, "HISS": 0.92, "HSE06, relaxed": 1.23}}, "stablest_of_these_charges_at_the_conduction_edge,_before_any_hop": {"r²SCAN": "+1", "HSE06": "+1", "DD-PBE0": "+1", "HISS": "+1", "HSE06, relaxed": "+1"}, "those_methods_agree_on_it": true, "formation_energy_of_this_site's_bare_vacancy,_before_any_settling_elsewhere,_by_charge_eV": {"+2": {"r²SCAN": 2.92, "HSE06": 2.93, "DD-PBE0": 3.62, "HISS": 3.81, "HSE06, relaxed": 2.96}, "0": {"r²SCAN": 3.18, "HSE06": 2.79, "DD-PBE0": 2.79, "HISS": 2.85, "HSE06, relaxed": 2.79}}, "energy_of_filling_it_from_½F₂,_with_electrons_at_the_conduction_edge_eV": {"from charge 0 to +1": {"r²SCAN": -4.45, "HSE06": -3.91, "DD-PBE0": -3.58, "HISS": -3.64, "HSE06, relaxed": -3.87}, "from charge +2 to +1": {"r²SCAN": -4.19, "HSE06": -4.05, "DD-PBE0": -4.41, "HISS": -4.59, "HSE06, relaxed": -4.05}}, "if_it_parts_into_that_vacancy_and_a_distant_ion": {"added_ions_compared_in_this_cell": 2, "formation_energy_of_the_lowest_at_−1_eV": {"r²SCAN": -2.91, "HSE06": -2.92, "DD-PBE0": -3.29, "HISS": -3.66, "HSE06, relaxed": -2.93}, "its_sum_with_the_neutral_vacancy's_eV": {"r²SCAN": 0.27, "HSE06": -0.13, "DD-PBE0": -0.5, "HISS": -0.81, "HSE06, relaxed": -0.14}, "that_sum_over_the_searched_form_at_−1_eV": {"r²SCAN": -1.43, "HSE06": -1.55, "DD-PBE0": -1.57, "HISS": -1.87, "HSE06, relaxed": -1.51}, "level_(+1/−1)_with_that_sum,_from_the_conduction_edge_eV": {"r²SCAN": 0.77, "HSE06": 0.5, "DD-PBE0": 0.14, "HISS": -0.01, "HSE06, relaxed": 0.47}}, "notes": ["At charge −1, the film doesn't go back once the defect is undone, but in r²SCAN stays 1.77 eV over where it began.", "In r²SCAN, HSE06, DD-PBE0, HISS and relaxed HSE06 it's a shallow donor here, unless the ion can leave its site behind, and this form at −1 is at most metastable."], "note_on_the_runs": "A run of rough relaxations has up to four, with the time of all and the steps of the longest.", "run_times": ["rough r²SCAN relaxations of a search, in our DFT code, 30 runs (168 atoms): 110 to 1,482 s each on 4 vCPUs (AMD EPYC, Intel Xeon).", "relaxations with a learned potential, and not DFT (168 atoms): 8 s on one shared H100.", "r²SCAN relaxation and single point, in our DFT code, 3 runs (168 atoms): 193 to 406 s each on 8 vCPUs (AMD EPYC, Intel Xeon).", "single points in HSE06, DD-PBE0, HISS, with the search for lower states, in our DFT code, 2 runs (168 atoms): 47 to 81 s each on one H100.", "HSE06 relaxation and single point, in our DFT code, 2 runs (168 atoms): 28 to 31 s each on one H100.", "r²SCAN force constants by finite differences, in our DFT code, 3 runs (168 atoms): 287 to 647 s each on 8 vCPUs (Intel Xeon).", "the molecule F₂ in each method, with its modes, in our DFT code (2 atoms): 148 s on 8 vCPUs (AMD EPYC).", "the molecule O₂ in each method, in our DFT code (2 atoms): 46 s on one H200.", "rough r²SCAN relaxations of a search, in our DFT code (168 atoms): 50 s on 8 vCPUs (AMD EPYC).", "r²SCAN relaxation and single point, in our DFT code (168 atoms): 13 s on one H200.", "single points in HSE06, DD-PBE0, HISS, with the search for lower states, in our DFT code (168 atoms): 40 s on one H200.", "HSE06 relaxation and single point, in our DFT code (168 atoms): 31 s on one H200.", "single points in r²SCAN, HSE06, DD-PBE0, HISS, with the search for lower states, in our DFT code (168 atoms): 127 s on one H200.", "single points in HSE06, with the search for lower states, in our DFT code (168 atoms): 43 s on one H200."]}